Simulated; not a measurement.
{"formula": "Sn2TeSe6", "space_group": "C2/m", "property": "point defect", "of": {"defect": "Sb on Sn's site"}, "method": {"name": "r²SCAN+rVV10 supercell at one k-point, searched from several starting structures in PBEsol, corrected for its size, and set against HSE06's band edges", "program": "VASP 6.6.1, with our DFT code for the band edges and the permittivity, and pydefect 0.10.1 for the correction"}, "notes": ["Charges from +1 to −1 were calculated, in a supercell of 54 atoms whose images lie 11.6 Å apart. There, at one mean-value k-point, away from Γ, VASP relaxed ten defect structures with PBEsol, and then, with r²SCAN+rVV10, the best at each charge that the defect held. A relaxation stops, often at its first step in the second functional, once it is predicted to gain under 4 meV more in the first or 8 meV in the second, and that gain is counted. One that runs out of steps may have up to 50 meV left. The size correction (after Kumagai and Oba) uses a static permittivity of 9 to 66 by axis."], "caution": "Some of these results are doubtful; see the notes after them.", "structure": {"cell": {"a": 16.674, "b": 3.864, "c": 7.734, "beta": 103.06}, "sites": [["Sn", "4i", 0.3327, 0, 0.6649], ["Te", "2a", 0, 0, 0], ["Se", "4i", 0.1725, 0, 0.0898], ["Se", "4i", 0.166, 0, 0.5824], ["Se", "4i", 0.5002, 0, 0.7376]], "relaxed_in": "r²SCAN+rVV10", "starting_structure": "a calculated one from the Alexandria database"}, "values": {"host_band_gap_eV": 0.59, "stable_charges": [1, 0, -1], "transition_levels": [{"charges": "+1/0", "above_valence_band_eV": 0.17, "below_conduction_band_eV": 0.42}, {"charges": "0/-1", "above_valence_band_eV": 0.3, "below_conduction_band_eV": 0.29}], "formation_energy_with_fermi_level_at_valence_band_top_eV": {"+1": 0.09, "0": 0.27, "-1": 0.57}, "formation_energy_with_fermi_level_in_mid_gap_eV": 0.27, "growth_for_these_energies": {"favours_the_defect": "most", "chemical_potentials_from_elements_at_0_K_eV": {"Sb": -0.73, "Sn": -1.33}, "in_equilibrium_with": ["the phases into which the crystal would decompose, in its place", "solid SnSe₂ from the Materials Project", "solid SbSe₂ (structure by analogy)"]}, "unpaired_electrons": {"+1": 0, "0": 1, "-1": 0}, "capture_of_a_carrier": {"charge_before": -1, "captures": "hole", "zero_phonon_line_eV": 0.3, "relaxation_energy_eV": 0.2, "mean_phonon_energy_meV": 17, "huang_rhys_factor": 11.5, "classical_barrier_to_nonradiative_capture_eV": 0.01, "emission_peak_if_radiative_eV": null, "emission_width_at_300_K_eV": null}}, "ground_state": {"method": "r²SCAN+rVV10", "program": "our DFT code", "energy_above_hull_meV_per_atom": 8, "magnetic_order": "none"}, "notes_on_the_results": {"notes": ["Aligned by the mean electrostatic potential, HSE06's valence-band top lies 0.12 eV below r²SCAN+rVV10's, and its conduction-band bottom 0.16 eV above r²SCAN+rVV10's, whose gap is 0.31 eV with the supercell's settings. These values leave out spin–orbit coupling, which hardly changes the ground state's gap. Unless it is said below, a deep level stays put while those edges move, so its depth changes by that edge's shift.", "At a charge of +1, it has 6 Se at 2.72 Å, where Sn had 6 Se at 2.72 Å. At a charge of 0, with one unpaired electron and 78% of the atoms' spin on one Sb and six Se, it has 6 Se at 2.76 to 2.79 Å, where Sn had 6 Se at 2.72 Å. At a charge of −1, it has 6 Se at 2.81 to 2.89 Å, where Sn had 6 Se at 2.72 Å.", "These energies put the crystal 8 meV per atom above its competing phases of other formulas, which is within the functional's error, so it is taken as level with them, which narrows the chemical potentials' range or fixes them.", "At a charge of −1 the defect can capture a hole from the valence-band top, which frees 0.30 eV. The atoms then move, by 2.0 amu^½ Å in mass-weighted distance, and give 0.20 eV to phonons, so the emission peaks at 0.10 eV. Of that relaxation, 0.10 eV is the correction for the cell's size, mostly for the ions' polarisation beyond it. The motion and its forces are only those within the cell. By the forces that set off that motion, the phonons' mean energy is 17 meV, and so the Huang–Rhys factor is 12. That makes the band 0.14 eV wide at half its height in the cold, and 0.24 eV at 300 K. The two states' parabolas cross 0.01 eV up, which is the classical barrier to capture without light. Any error in HSE06's gap passes into these energies. Stiff modes rule the phonons' mean energy, so the Huang–Rhys factor is a lower bound. By these energies so much of what the capture frees goes to phonons that it would hardly give light, so its peak and width are only for information. In our tests in GaN, this method's emission peaks were 0.15 to 0.9 eV too low.", "Not every starting structure settled in the search for a distortion that traps an electron at a charge of +1, so a lower state at a charge of 0 may have been missed.", "With the Fermi level less than 0.02 eV below the conduction-band bottom its energy is below zero, so it would form until it had pushed the Fermi level back.", "The charge 0 is stable by only 0.06 eV, which is within this method's error, so it may not be stable at all. Only the nearest neighbours are listed, so longer bonds may be left out.", "The remaining notes are on the crystal's structure and ground state.", "In r²SCAN+rVV10, a gap as narrow as this crystal's is often half the real one, or less."], "on_the_method": {"known_error": "Twenty donors' levels were 0.15 eV from measured ones on average, but the seven deeper than 0.1 eV were 0.4 off and the worst 1.4; formation energies were 0.5 eV off for Schottky and Frenkel pairs, nearly all in halides, and a like calculation of neutral oxygen vacancies was 0.8 eV off."}}, "run_times": {"this_property": ["Our DFT code, r²SCAN single point, 2 runs (9 atoms): 8 s (36 k-points) and 15 s (160 k-points) on 4 vCPUs (AMD EPYC).", "Our DFT code, r²SCAN single point with band energies (9 atoms, 96 k-points, bands at 170 k-points): 19 s on 16 vCPUs (AMD EPYC).", "Our DFT code, r²SCAN single point with band energies (9 atoms, 96 k-points, bands at 53 k-points): 19 s on 4 vCPUs (AMD EPYC).", "Our DFT code, HSE06 single point with band energies (9 atoms, 80 k-points, bands at 6 k-points): 4.0 min on 16 vCPUs (Intel Xeon).", "Our DFT code, r²SCAN single point with band energies (9 atoms, 96 k-points, bands at 4 k-points): 20 s on 4 vCPUs (Intel Xeon).", "Our DFT code, r²SCAN DFPT Γ-point phonons, permittivity and Born charges with their ground state (9 atoms, 96 k-points, 288-point k-mesh for the density and further k-points of its own for the field's response): 4.3 min on 16 vCPUs (Intel Xeon).", "pydefect, finite-size charge corrections, 11 runs: 2 s each on 4 vCPUs (AMD EPYC), summing to 22 s.", "Its runs, timed or not, include those on the perfect crystal, and any on an element, but not those behind its hull of competing phases."]}}